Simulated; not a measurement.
{"material": "A free film of monoclinic (P2₁/c) HfO2 with (-111) faces, 5 layers of cations thick, at its crystal's own lattice, with 3 × (NH3 taken up) on each face of the cell", "series": ["A free film of monoclinic (P2₁/c) HfO2 with (-111) faces, 5 layers of cations thick, at its crystal's own lattice, with both faces ended alike. What changes is the ending.", "A free film of monoclinic (P2₁/c) HfO2 with (-111) faces, 5 layers of cations thick, at its crystal's own lattice, with n × (NH3 taken up) on each face of the cell. What changes is the number n.", "A free film of a compound in the phase monoclinic (P2₁/c) with (-111) faces, 5 layers of cations thick, at its crystal's own lattice, with 3 × (NH3 taken up) on each face of the cell. What changes is the compound.", "A free film of HfO2 with faces that come from the fluorite cube's {111}, 5 layers of cations thick, at its crystal's own lattice, with 3 × (NH3 taken up) on each face of the cell. What changes is the phase and its face."], "method": "Plane-wave PAW DFT in VASP 6.6.1, with static nuclei and a 600 eV cutoff, on a neutral periodic film of Hf20O40H18N6 with 14 Å of vacuum and a dipole correction. It was cut from the crystal's r²SCAN+rVV10 structure (indexed on a cell of 5.087, 5.183 and 5.249 Å at 90.0°, 99.3° and 90.0°), with a face of 6.693 × 7.262 Å at 63.7°. Energies are on a 1×2 k-mesh that is shifted off Γ. Levels are on a 2×2 one with Γ, which can miss a band's edge, and so are HSE06's energies, as differences from r²SCAN+rVV10's. One-shot HSE06 is HSE06's energy and levels on r²SCAN+rVV10's orbitals, without self-consistency. There is no vibrational energy, substrate or electrode. The learned potential PET-MAD, with an electrostatic term of ours, relaxed 723 arrangements of a face on 1 cut of the crystal, with the inside held, and then 48 whole films. With its steps, r²SCAN+rVV10 relaxed 4 structures, and this is the lowest that keeps the phase. The others ended +0.06, +0.06 and +0.06 eV from it. No larger cell was searched, and no other phase unless the film fell into it. Every atom was free, with no symmetry. The other functionals' values are single points on that structure and on its crystal's. By our own marks, a film keeps its phase if at most a twentieth of its middle layers' bonds break, as few are new, and as vectors they lie within 0.42 Å of the crystal's on average. A bond that moves by over 1.2 Å counts as broken.", "known_errors": ["r²SCAN+rVV10's adsorption energies of water, with no vibrations, against 10 heats measured on oxides' powders: 39% off on average (our mark is 25%), and 10 are too large in size; the changes between them are 59% off (mark 50%), and 26 of 33 go the right way. This missed our marks.", "r²SCAN+rVV10's adsorption energies of water and ammonia, with no vibrations, against 6 from thermal desorption off single faces of TiO2 and MgO: 24% off on average (our mark is 25%), and 5 are too large in size; the changes between them are 40% off (mark 50%), and 6 of 6 go the right way. This met our marks.", "r²SCAN+rVV10's surface energies with water, against 7 measured on powders: 62% off on average (our mark is 25%), and 0 are too large in size; the changes between them are 92% off (mark 50%), and 13 of 17 go the right way. This missed our marks.", "The crystals' ionisation energies in HSE06, one-shot or self-consistent, against 9 from photoemission on oxides and GaN: 7% off on average (our mark is 10%), and 3 are too large in size; the changes between them are 71% off (mark 50%), and 24 of 27 go the right way. This missed our marks.", "A search with twice the effort, from another seed, found a lower form, by over 0.02 J/m², in 3 of 34 films with an ending or moved ions that keep their phase. The largest gain was 0.09 J/m², or 8% of their mean surface energy.", "The records give the forms so found, but a film with no such start may have missed as much.", "With hydrogen on the faces, the levels depend on which of several nearly tied arrangements is lowest. In 33 of our first 94 watered films with several forms, those within 0.1 eV of each other differed by over 0.5 eV in the vacuum's step, and by up to 1.9 eV, or 30% of an ionisation energy.", "In PBEsol, Quantum ESPRESSO's energies for each area differ from VASP's by 1.1% on average, in 82 of our bare films.", "On average over the 348 of our bare HfO2 films that had both, one-shot HSE06 differs from self-consistent HSE06 by 0.3% in the energy for each area, +0.05 eV (+0.6%) in the ionisation energy and +0.13 eV (+2.5%) in the gap.", "Another code, our DFT code, with its own PAW files, puts the polar, antipolar and tetragonal crystals' r²SCAN+rVV10 energies over the monoclinic's within 2.1 meV per cation of VASP's, and within 3.5%."], "thickness_at_the_crystal's_density_nm": 1.57, "r²SCAN+rVV10_phase": "Of the 50 bonds that its middle has as cut, it has broken 0, and it has made 0 new. As vectors they lie 0.03 Å from the crystal's. The coordination there is 6.7. So it keeps its phase.", "energies": {"about": "The film's energy over that of its crystal and the gases, for the area of its two faces, so it's their mean. The cell takes up 6 NH3, as free molecules at 0 K.", "surface_energy_J_per_m2": {"r²SCAN+rVV10": 0.29, "r²SCAN": 0.246, "PBEsol": 0.167, "LDA": -0.019, "one-shot HSE06": 0.291, "spread_as_percent_of_the_main_value": 107}, "the_compound's_usual_phase": "monoclinic (P2₁/c)", "the_film's_energy_over_that_phase's_crystal_and_the_gases_meV_per_cation": {"r²SCAN+rVV10": 78.9, "r²SCAN": 67.0, "PBEsol": 45.4, "LDA": -5.2, "one-shot HSE06": 79.1}, "coverage": "6.89 × (NH3 taken up) per nm²", "energy_of_the_change_from_the_bare_film_eV": {"for": "each (NH3 taken up)", "r²SCAN+rVV10": -1.101, "r²SCAN": -0.921, "PBEsol": -0.917, "LDA": -1.283, "one-shot HSE06": -0.76, "methods_agree_on_the_sign": "yes"}}, "r²SCAN+rVV10_stress": {"about": "The film's stress beyond its crystal's, as the mean of its two faces. It's positive where a face would shrink, and x is along the cell's first axis.", "surface_stress_N_per_m": {"xx": 0.73, "yy": 0.38, "xy": -0.21}}, "levels_eV": {"the_top's_vacuum_over_the_bottom's": {"r²SCAN+rVV10": 0.01, "r²SCAN": 0.01, "PBEsol": 0.01, "LDA": 0.01}, "about_the_edges": "Against the vacuum beside each face. The film's own edges are its last filled and first empty levels, wherever in the film they lie. The crystal's edges are those of the bulk, placed by the mean potential at the middle layers' cations, so they leave out surface states and confinement.", "the_film's_own_edges": {"r²SCAN+rVV10": {"top": {"ionisation_energy": 4.43, "electron_affinity": 0.73}, "bottom": {"ionisation_energy": 4.43, "electron_affinity": 0.72}, "gap": 3.71}, "one-shot HSE06": {"top": {"ionisation_energy": 5.14, "electron_affinity": 0.75}, "bottom": {"ionisation_energy": 5.14, "electron_affinity": 0.75}, "gap": 4.39}}, "the_crystal's_edges": {"r²SCAN+rVV10": {"top": {"ionisation_energy": 4.47, "electron_affinity": -0.08}, "bottom": {"ionisation_energy": 4.47, "electron_affinity": -0.09}, "gap": 4.56}, "one-shot HSE06": {"top": {"ionisation_energy": 5.21, "electron_affinity": -0.54}, "bottom": {"ionisation_energy": 5.2, "electron_affinity": -0.55}, "gap": 5.75}}, "change_in_the_crystal's_ionisation_energy_from_the_bare_film_as_the_faces'_mean": {"r²SCAN+rVV10": -2.81, "one-shot HSE06": -2.81, "methods_agree_on_the_sign": "yes"}}, "r²SCAN+rVV10_structure": {"about": "Coordinations are Hoppe's effective ones, with their weighted bond lengths. An anion's charge is Bader's, with its hydrogens'. A face's anions are those down to 1.2 Å under its outer layer of cations.", "space_group_within_0.05_A": "P-1", "its_cut_leaves_two_like_faces": true, "the_crystal": {"coordination": 6.8, "bond_A": 2.125, "bader_charge_e": 2.65, "anions": ["4 O on 3 cations at 2.08 Å, -1.30 e", "4 O on 4 cations at 2.19 Å, -1.35 e"]}, "layers_of_cations_from_the_top": {"coordination": [6.7, 6.8, 6.7, 6.8, 6.7], "bond_A": [2.139, 2.124, 2.124, 2.124, 2.139], "bader_charge_e": [2.64, 2.65, 2.65, 2.65, 2.64]}, "spacings_between_them_A": [3.141, 3.143, 3.143, 3.141], "their_changes_from_the_crystal's_percent": [0.2, 0.2, 0.2, 0.2], "each_face's_anions_and_any_foreign_ones_inside": {"top": ["1 NH2 on 2 cations at 2.26 Å, -0.63 e", "2 NH3 on 1 cation at 2.42 Å, +0.04 e", "4 O on 3 cations at 2.11 Å, -1.32 e", "2 O on 4 cations at 2.17 Å, -1.35 e", "1 OH on 1 cation at 2.13 Å, -0.72 e"], "bottom": ["1 NH2 on 2 cations at 2.26 Å, -0.63 e", "2 NH3 on 1 cation at 2.42 Å, +0.04 e", "4 O on 3 cations at 2.11 Å, -1.32 e", "2 O on 4 cations at 2.17 Å, -1.35 e", "1 OH on 1 cation at 2.13 Å, -0.72 e"]}, "cell_A": [[6.693, 0.0, 0.0], [3.221, 6.509, 0.0], [0.0, 0.0, 33.2]], "fractional_positions": {"H": "0.5424 0.1417 0.7892; 0.0983 0.5670 0.7833; 0.9677 0.8161 0.7751; 0.2833 0.2125 0.7735; 0.4718 0.9701 0.7677; 0.8369 0.6748 0.7664; 0.4326 0.6518 0.7603; 0.8897 0.1168 0.7517; 0.7402 0.3664 0.7461; 0.9818 0.5109 0.2539; 0.8321 0.7605 0.2483; 0.2892 0.2258 0.2397; 0.8851 0.2026 0.2337; 0.2500 0.9076 0.2323; 0.4385 0.6652 0.2265; 0.7545 0.0613 0.2249; 0.6239 0.3104 0.2167; 0.1794 0.7360 0.2108", "N": "0.4467 0.1218 0.7676; 0.9894 0.6770 0.7648; 0.7897 0.2276 0.7324; 0.9322 0.6497 0.2676; 0.7327 0.2005 0.2351; 0.2751 0.7558 0.2324", "O": "0.5200 0.7194 0.7514; 0.1548 0.3398 0.7109; 0.7122 0.8727 0.7029; 0.3984 0.5109 0.6970; 0.1274 0.8904 0.6935; 0.8004 0.5273 0.6690; 0.3556 0.0535 0.6619; 0.7190 0.1798 0.6526; 0.0920 0.6012 0.6322; 0.4550 0.7092 0.6213; 0.0149 0.2347 0.6138; 0.6955 0.8819 0.5999; 0.4181 0.2594 0.5891; 0.1014 0.9050 0.5749; 0.6599 0.4304 0.5686; 0.0196 0.5501 0.5576; 0.4005 0.9564 0.5370; 0.7572 0.0798 0.5261; 0.3173 0.6036 0.5199; 0.9991 0.2508 0.5064; 0.7229 0.6265 0.4936; 0.4047 0.2736 0.4802; 0.9648 0.7974 0.4739; 0.3215 0.9208 0.4630; 0.7023 0.3273 0.4424; 0.0620 0.4468 0.4314; 0.6206 0.9722 0.4251; 0.3039 0.6178 0.4108; 0.0267 0.9953 0.4001; 0.7071 0.6425 0.3862; 0.2670 0.1681 0.3787; 0.6301 0.2759 0.3678; 0.0027 0.6978 0.3474; 0.3663 0.8239 0.3381; 0.9214 0.3501 0.3310; 0.5943 0.9870 0.3065; 0.3235 0.3665 0.3031; 0.0097 0.0047 0.2971; 0.5670 0.5376 0.2891; 0.2016 0.1582 0.2486", "Hf": "0.5095 0.1973 0.6994; 0.0391 0.6463 0.6922; 0.4858 0.7485 0.6876; 0.0045 0.1963 0.6779; 0.8156 0.5716 0.6053; 0.3427 0.0166 0.5969; 0.7725 0.1228 0.5922; 0.2990 0.5700 0.5843; 0.1191 0.9397 0.5105; 0.6447 0.3871 0.5025; 0.0773 0.4902 0.4975; 0.6030 0.9376 0.4895; 0.4230 0.3072 0.4157; 0.9495 0.7544 0.4078; 0.3793 0.8606 0.4031; 0.9064 0.3056 0.3947; 0.7173 0.6811 0.3221; 0.2360 0.1289 0.3124; 0.6827 0.2311 0.3079; 0.2123 0.6801 0.3006"}}, "run_times": ["a crystal's r²SCAN+rVV10 relaxation in VASP, with steps from PET-MAD (12 atoms): 473 s on 16 vCPUs (AMD EPYC).", "a search of the faces with the learned potential PET-MAD, 5 runs (60 to 84 atoms): 224 to 840 s each on 16 vCPUs (AMD EPYC, Intel Xeon).", "a film's r²SCAN+rVV10 relaxation in VASP, with steps from PET-MAD, 6 runs (60 to 84 atoms): 847 to 2,176 s each on 16 vCPUs (AMD EPYC, Intel Xeon).", "relaxations with the learned potential PET-MAD, 2 runs (60 to 84 atoms): 48 to 51 s each on 8 vCPUs (AMD EPYC, Intel Xeon).", "a film's single points in VASP, in r²SCAN+rVV10, r²SCAN, PBEsol and the LDA, with Bader's charges by critic2, 2 runs (60 to 84 atoms): 738 to 1,468 s each on 16 vCPUs (AMD EPYC).", "a film's one-shot HSE06 single point in VASP, after one in r²SCAN+rVV10 (84 atoms): 1,047 s on 32 vCPUs (AMD EPYC).", "a crystal's single points in VASP, in r²SCAN+rVV10, r²SCAN, PBEsol and the LDA, with Bader's charges by critic2 (12 atoms): 213 s on 8 vCPUs (AMD EPYC).", "a crystal's one-shot HSE06 single point in VASP, after one in r²SCAN+rVV10, 2 runs (12 atoms): 135 to 283 s each on 8 vCPUs (AMD EPYC).", "a crystal's single points in VASP, in r²SCAN+rVV10, r²SCAN, PBEsol and the LDA, with Bader's charges by critic2 (12 atoms): 176 s on 16 vCPUs (AMD EPYC).", "a film's one-shot HSE06 single point in VASP, after one in r²SCAN+rVV10 (60 atoms): 966 s on 16 vCPUs (AMD EPYC).", "a molecule's r²SCAN+rVV10 relaxation in VASP, and its single points in the other functionals (4 atoms): 344 s on 16 vCPUs (Intel Xeon)."]}